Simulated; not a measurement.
{"formula": "Al2Si2O5(OH)4", "space_group": "P1", "property": "relaxed structure and formation energy", "method": {"name": "r²SCAN+rVV10", "program": "dft", "known_error": "On layered crystals in our tests, it missed measured formation enthalpies by 0.08 eV per atom and volumes by 1.9% on average. Its competing phases and elements may have used any of our builds. Put on one zero, their energies agreed within 0.13 meV per atom in nine of ten, but about one magnetic run in fifty ended in another state."}, "notes": ["A learned potential took the relaxation's first steps, and DFT finished it. No distortion of lower symmetry was looked for, except any that an order of spins or orbitals brings, so the crystal may be unstable against one.", "The hull is built from a list of measured and predicted phases of these elements, in the same method. Most of those were relaxed by a learned potential and then loosely by DFT, which in a few left the potential's cell as it was.", "The formation energy leaves out zero-point energy, which matters with so much hydrogen.", "A label such as Al1 counts that element's sites, in the structure's order.", "The gap in r²SCAN+rVV10 is typically 20 to 30% too narrow, by our tests."], "caution": "Some of these results are doubtful; see the notes after them.", "values": {"formation_energy_eV_per_atom": -2.461, "energy_above_hull_meV_per_atom": 10, "cohesive_energy_eV_per_atom": 5.53, "band_gap_eV": 5.76, "gap_is_direct": false, "least_direct_gap_eV": 5.85, "density_g_per_cm3": 2.65, "volume_Å3_per_atom": 9.53, "magnetic_order": "none", "dimensions_of_bonding": 2, "is_polar": true, "nearest_neighbours_Å": {"H–O": 0.96, "Si–O": 1.6, "Al–O": 1.85}, "neighbours": {"Al1 and Al2": "6 O at 1.85 to 2.01 Å [AlO₆ octahedron, angles 76 to 98°]", "H1 and H4": "1 O at 0.96 Å, facing 1 O at 1.99 Å (O–H···O 154 to 159°)", "H2": "1 O at 0.97 Å, facing 1 O at 2.62 Å (O–H···O 140°)", "H3": "1 O at 0.96 Å, facing 1 O at 2.02 Å (O–H···O 166°)", "Si1 and Si2": "4 O at 1.60 to 1.63 Å [SiO₄ tetrahedron, angles 106 to 114°]", "O1 and O6": "1 Si at 1.60 Å and 2 Al at 1.94 to 2.01 Å", "O2, O3, O4 and O7": "1 H at 0.96 to 0.97 Å and 2 Al at 1.85 to 1.93 Å (Al–O–Al 99 to 108°)", "O5, O8 and O9": "2 Si at 1.62 to 1.63 Å (129 to 140° apart)"}, "shortest_distances_of_other_pairs_Å": {"Al–Al": 2.93, "Si–Si": 2.93, "Al–Si": 3.14}, "lowest_mixture_of_other_formulas": [{"formula": "Al(OH)3", "space_group": "P2_12_12_1", "share_of_atoms": 0.412, "formation_energy_eV_per_atom": -1.926, "structure_is_from": "the Materials Project"}, {"formula": "SiO2", "space_group": "P3_221", "share_of_atoms": 0.353, "formation_energy_eV_per_atom": -3.055, "structure_is_from": "the Materials Project"}, {"formula": "AlO(OH)", "space_group": "Pnma", "share_of_atoms": 0.235, "formation_energy_eV_per_atom": -2.55, "structure_is_from": "the Materials Project"}], "energy_above_that_mixture_meV_per_atom": 10}, "measured": ["Measured at 2 K: a = 5.152 Å, b = 5.153 Å, c = 7.391 Å, α = 74.95°, β = 84.22° and γ = 60.20° (Bish, Clays and Clay Minerals, 1993; COD 9009234). The relaxed volume is 1.4% smaller. In the measured cell, the relaxed fractional coordinates put every atom within 0.10 Å of its measured place.", "The measured standard entropy is 11.79 J/(K·mol of atoms), at 298 K (assessed by Robie and Hemingway, U.S. Geological Survey Bulletin 2131, 1995).", "Measured: density 2.6 g/cm³ (kaolinite).", "Measured: density 2.64 g/cm³ (kaolinite).", "Measured: density 2.594 g/cm³ (kaolinite, X-ray density).", "Measured: formation enthalpy -4120 kJ/mol (powder, 298 K, drop-solution calorimetry in lead borate).", "Measured: formation enthalpy -4098.6 kJ/mol (kaolinite, 298 K).", "Measured: volume 9.67 Å³/atom (2 K, diffraction)."], "structure": {"cell": {"a": 5.142, "b": 5.141, "c": 7.338, "alpha": 74.44, "beta": 84.5, "gamma": 60.2}, "sites": [["Al", "1a", 0, 0, 0], ["Al", "1a", 0.3291, 0.3293, 0.0018], ["H", "1a", 0.3462, 0.5685, 0.2603], ["H", "1a", 0.4642, 0.9179, 0.8512], ["H", "1a", 0.6849, 0.8898, 0.2617], ["H", "1a", 0.9601, 0.2766, 0.2491], ["Si", "1a", 0.0055, 0.8013, 0.6126], ["Si", "1a", 0.6626, 0.4582, 0.6145], ["O", "1a", 0.0407, 0.7251, 0.8386], ["O", "1a", 0.056, 0.2261, 0.1351], ["O", "1a", 0.2767, 0.1065, 0.848], ["O", "1a", 0.2909, 0.6099, 0.1299], ["O", "1a", 0.3264, 0.6326, 0.5183], ["O", "1a", 0.6609, 0.3451, 0.8401], ["O", "1a", 0.6753, 0.992, 0.13], ["O", "1a", 0.785, 0.703, 0.5422], ["O", "1a", 0.8609, 0.1721, 0.518]], "relaxed_in": "r²SCAN+rVV10", "before_relaxation": {"source": "a measured one from the Crystallography Open Database", "space_group": "P1", "cell": {"a": 5.152, "b": 5.153, "c": 7.391, "alpha": 74.95, "beta": 84.22, "gamma": 60.2}, "sites": [["Al", "1a", 0, 0, 0], ["Al", "1a", 0.3356, 0.3362, 0.001], ["H", "1a", 0.3538, 0.5801, 0.267], ["H", "1a", 0.4726, 0.9117, 0.861], ["H", "1a", 0.67, 0.895, 0.274], ["H", "1a", 0.9732, 0.2724, 0.263], ["Si", "1a", 0.0214, 0.7933, 0.6256], ["Si", "1a", 0.6754, 0.4483, 0.6288], ["O", "1a", 0.0388, 0.7246, 0.8518], ["O", "1a", 0.0588, 0.2256, 0.144], ["O", "1a", 0.2844, 0.1008, 0.86], ["O", "1a", 0.2876, 0.6122, 0.1396], ["O", "1a", 0.3424, 0.6218, 0.535], ["O", "1a", 0.6622, 0.3489, 0.8538], ["O", "1a", 0.674, 0.996, 0.142], ["O", "1a", 0.8006, 0.6887, 0.565], ["O", "1a", 0.8706, 0.1607, 0.536]]}}, "notes_on_the_results": {"notes": ["Through its 6 O, each Al shares edges with 3 Al, and corners with 2 Si. Through its 4 O, each Si shares corners with 2 Al and 3 Si (Si–O–Si 129 to 140°).", "The strongest bonds, judged by their lengths, form layers, and the shortest contact between those is H–O at 1.99 Å. Between atoms other than H it is O–O at 2.88 Å.", "The formation energy is relative to fcc Al, H₂ molecules, diamond Si and O₂ molecules.", "The Al(OH)₃ in the mixture lies 12 meV per atom below a measured form, which is in space group P2_1/c (COD 1200016).", "Another structure of this formula, one from the Materials Project in space group Cc, lies 1 meV per atom below the crystal, which counts as a tie, and has nearly the same volume.", "No moments survive from a start with parallel spins.", "The band gap is indirect, from the zone-boundary point k = (0.5, 0.5, 0) to Γ. The least direct gap lies at Γ. Here k is in the reciprocal axes of the conventional cell."]}, "run_times": {"relaxation_and_ground_state": ["r²SCAN+rVV10 single point (17 atoms, 75 k-points, spin-polarised): 9 s on 16 vCPUs (AMD EPYC).", "r²SCAN+rVV10 relaxation, 2 runs (17 atoms): 16 s (75 k-points, 9 steps) and 19 s (280 k-points, 2 steps) on 16 vCPUs (AMD EPYC).", "r²SCAN+rVV10 single point with band energies, 2 runs (17 atoms, 75 k-points): 7 s (bands at 52 k-points) and 12 s (bands at 194 k-points) on 16 vCPUs (AMD EPYC).", "Together these used 17 vCPU-minutes."]}}